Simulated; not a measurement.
{"formula": "Cr4GeS8", "space_group": "F-43m", "property": "lattice thermal conductivity", "of": {"temperature_K": 600}, "method": {"name": "the phonons' Boltzmann equation with three-phonon, four-phonon and isotope scattering but none by spins, and wave-like tunnelling between branches, on forces from r²SCAN", "program": "The DFT code, phono3py 4.13 and FourPhonon 1.3, with our own scripts for the force constants", "known_error": "In our test of r²SCAN near 300 K on 44 crystals that are bonded in three dimensions, it lay typically 13% above single crystals' measured values and 50% above polycrystals', and one in ten was off by a factor of 2. None of those was a metal or a magnet, or held hydrogen."}, "notes": ["The crystal is taken as perfectly ordered, and any mixing of its elements on one kind of site, as in a solid solution, would usually lower the conductivity, and greatly if their masses differ widely.", "The conductivity is a mean over directions, for the perfect lattice as it is at 0 K, whether or not that survives to this temperature.", "The strongest bonds set the cubic forces' share, which says little of a loosely held atom.", "The carriers' medians are weighted by the heat that each mode carries, and that of the free path needn't be the product of the other two. These medians follow whichever modes still carry the heat, so more scattering can raise them.", "Branches are counted from the lowest at each wavevector.", "The phonons' mesh has 729 wavevectors, and a listed mode's share of the heat is that of all its equivalent wavevectors together. The modes nearest Γ also stand for the longer waves that the mesh misses, so their shares, and those of the lowest frequencies, depend on the mesh.", "Tunnelling between branches is in the conductivity, and is left out of the shares of the heat and of the medians.", "An element's sites are numbered in the order in which the structure lists them.", "The heat capacity and the diffusivity too are the vibrations' alone.", "Wavevectors q are in the reciprocal axes of the conventional cell.", "The remaining notes are on the crystal's structure and ground state.", "r²SCAN can choose the wrong magnetic order, or give one to a crystal that really has none."], "caution": "Some of these results are doubtful; see the notes after them.", "values": {"conductivity_W_per_m_K": 6.2, "isotopically_pure_conductivity_W_per_m_K": 6.2, "conductivity_in_100_nm_grains_W_per_m_K": 3.7, "frequency_below_which_heat_is_carried_in_100_nm_grains_cm-1": {"50%": 73, "90%": 148}, "percent_of_heat_by_the_lowest_three_branches_in_100_nm_grains": 80, "lattice_thermal_diffusivity_mm2_per_s": 2.9, "isochoric_heat_capacity_MJ_per_m3_K": 2.17, "heat_carriers": {"median_free_path_nm": 60, "median_speed_km_per_s": 3.1, "median_lifetime_ps": 17, "percent_of_heat_capacity_that_carries_half_the_heat": 0.71}, "frequency_below_which_heat_is_carried_cm-1": {"50%": 59, "90%": 118}, "percent_of_heat_by_frequency_cm-1": {"0 to 40": 32, "40 to 60": 21, "60 to 80": 20, "80 to 100": 13, "100 to 120": 5, "120 to 140": 2, "140 to 160": 3, "160 to 180": 1, "over 180": 4}, "percent_of_heat_by_branch": {"1": 25, "2": 35, "3": 27, "4": 2, "5": 2, "6": 1, "7 to 39": 8}, "modes_that_carry_the_most_heat": [{"branch": 3, "at": "q = (1/9, 1/9, 1/9)", "equivalent_wavevectors": 8, "frequency_cm-1": 38, "speed_km_per_s": 5.7, "lifetime_ps": 39, "percent_of_heat": 7.4}, {"branch": 1, "at": "q = (1/9, 1/9, 1/9)", "equivalent_wavevectors": 8, "frequency_cm-1": 21, "speed_km_per_s": 3.1, "lifetime_ps": 95, "percent_of_heat": 5.4}, {"branch": 2, "at": "q = (1/9, 1/9, 1/9)", "equivalent_wavevectors": 8, "frequency_cm-1": 21, "speed_km_per_s": 3.1, "lifetime_ps": 95, "percent_of_heat": 5.4}, {"branch": 3, "at": "q = (1/3, 1/9, 1/9)", "equivalent_wavevectors": 24, "frequency_cm-1": 68, "speed_km_per_s": 5.1, "lifetime_ps": 13, "percent_of_heat": 4.1}, {"branch": 1, "at": "q = (2/9, 0, 0)", "equivalent_wavevectors": 6, "frequency_cm-1": 27, "speed_km_per_s": 3.5, "lifetime_ps": 66, "percent_of_heat": 3.3}, {"branch": 2, "at": "q = (2/9, 0, 0)", "equivalent_wavevectors": 6, "frequency_cm-1": 27, "speed_km_per_s": 3.5, "lifetime_ps": 66, "percent_of_heat": 3.3}, {"branch": 2, "at": "q = (1/3, 1/9, 1/9)", "equivalent_wavevectors": 24, "frequency_cm-1": 42, "speed_km_per_s": 3.1, "lifetime_ps": 27, "percent_of_heat": 3.2}, {"branch": 3, "at": "q = (2/9, 2/9, 0)", "equivalent_wavevectors": 12, "frequency_cm-1": 59, "speed_km_per_s": 5.2, "lifetime_ps": 18, "percent_of_heat": 3.2}], "heat_capacity_weighted_anharmonic_linewidth_percent_of_frequency": 1.3, "cubic_forces_at_classical_thermal_displacements_percent_of_harmonic": 23, "four_phonon_percent_of_heat_carrying_phonons_scattering": 5, "tunnelling_percent_of_conductivity": 4}, "structure": {"cell": {"a": 9.866}, "sites": [["Cr", "16e", 0.385, 0.385, 0.385], ["Ge", "4a", 0, 0, 0], ["S", "16e", 0.1333, 0.1333, 0.1333], ["S", "16e", 0.6201, 0.6201, 0.6201]], "relaxed_in": "r²SCAN", "starting_structure": "a calculated one, made by putting other elements into a structure from the Materials Project or the Crystallography Open Database and relaxing it with the learned potential PET-OMat"}, "ground_state": {"method": "r²SCAN", "program": "dft", "energy_above_hull_meV_per_atom": 19, "magnetic_order": "antiferromagnetic"}, "notes_on_the_results": {"notes": ["The force constants were fitted to the forces in 30 randomly displaced supercells, without the long-range forces of Born charges, which couldn't be calculated.", "The forces are those of the antiferromagnetic state that was calculated, at 0 K. Its spins then have less symmetry than the crystal, so the fit averages the force constants over their domains, and misses the harmonic forces by 6.9%. Heat that the spins carry is left out, and so is their scattering of phonons. That scattering would lower the lattice's part, above all where the spins are disordered. In our test at 300 K, MnF₂, MnO and MnTe, and NiO and Fe₂O₃ with a U, came out at 0.7 to 1.4 times their measured conductivities, but Cr₂O₃ at 3.4 times.", "The conductivity would be 5% higher without four-phonon scattering, and 1% lower in the relaxation-time approximation.", "Our own correction for the longest sound waves, which phono3py's mesh samples poorly, gives 14% of the conductivity.", "The grains' walls are taken to scatter every phonon. The conductivity in grains includes 0.21 W/(m K) of tunnelling, which was calculated again with the walls' scattering added to the modes' widths.", "Tunnelling isn't calculated again for the mean values without four-phonon scattering and with one isotope of each element, but is held at 0.22 W/(m K).", "By the fitted force constants, the lowest optical mode at Γ is 131 cm⁻¹, with 61% of its kinetic energy on Cr and 39% on S (34% on S2); and the lowest mode of the waves that double the cell, at L, is 73 cm⁻¹, moving the atoms mostly across the wavevector, with 48% of its kinetic energy on S (28% on S2 and 20% on S1) and 45% on Cr. A mode can be low because its atoms are heavy, so these shares needn't show which atom is held most loosely.", "A separate calculation of its harmonic spectrum, by frozen waves, found no imaginary mode at its own wavevectors.", "The remaining notes are on the crystal's structure and ground state.", "In its magnetic order, a distortion strains the crystal by up to 0.8% and shifts atoms by up to 0.04 Å, which is averaged out in the structure that is given.", "Without a U, the gap in r²SCAN of a compound with moments on an open d shell can be several times too narrow."]}, "run_times": {"this_property": ["Drawing of randomly displaced supercells: 2 s on 4 vCPUs (AMD EPYC).", "r²SCAN single point, 34 runs (spin-polarised): from 55 s (78 atoms, 12 k-points) to 4.4 min (130 atoms, 20 k-points) on 16 vCPUs (AMD EPYC), summing to 80 min.", "PBEsol+U single point, 6 runs (26 atoms, 36 k-points, spin-polarised): 22 to 57 s each on 4 vCPUs, summing to 4.4 min.", "PBEsol+U single point, 2 runs (26 atoms, spin-polarised): 14 s (96 k-points) and 16 s (128 k-points) on 16 vCPUs (AMD EPYC).", "PBEsol+U search for the lowest filling of the orbitals (26 atoms, 8 k-points, spin-polarised, light settings): 13 s on 4 vCPUs (AMD EPYC).", "PBEsol+U relaxation (26 atoms, 36 k-points, spin-polarised, 6 steps): 18 s on 16 vCPUs (AMD EPYC).", "PBEsol+U single point with band energies, 2 runs (26 atoms, 96 k-points, spin-polarised): 13 s (bands at 6 k-points) and 28 s (bands at 40 k-points) on 16 vCPUs (AMD EPYC).", "phono3py and FourPhonon, phonon Boltzmann transport with three-phonon scattering and randomly sampled four-phonon processes, after a fit of force constants to given forces (13 atoms, 729 three-phonon q-points): 86 s on 16 vCPUs (AMD EPYC).", "Together these used 22 vCPU-hours."]}}